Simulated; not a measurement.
{"film": "amorphous InGaZnO₄ of low density (5.24 g/cm³)", "defect": "an oxygen vacancy", "method": "Plane-wave PAW DFT in our DFT code, at the one k-point (¼, ¼, ¼) and at the film's own fixed lattice. r²SCAN found the structures, with the middle of a smooth cutoff at 330 eV in the searches and then at 540 eV. HSE06, DD-PBE0 and HISS are single points at those structures, at 510 eV. DD-PBE0 has 1/ε∞ = 0.307 of exact exchange, by the film's calculated ε∞, and HISS is a double range-separated hybrid. An even number of electrons was relaxed without spin, and then tested for a lower magnetic state in r²SCAN, but in the hybrids only at saddles with a narrow gap. \"HSE06, relaxed\" is no single point, but has each structure converged again in HSE06. At each charge DFT relaxed starting structures about the site, and for a full shell that stayed there a learned potential proposed more. The lowest form at the site was taken, which needn't be the lowest in the cell. Where hops were searched, it then settled, step by step, into any lower minimum that it reaches with its electrons kept, either over less than 0.2 eV or, if that minimum is no hop away, by a way no higher than its lowest hop. Values are for the settled form unless they say otherwise. A vacancy lies at that O site of the perfect film which is left over when all O are matched to those by the least movement, so it can move while trapped electrons stay on some of the same metals. An ionised one often settles at another site, and its main level then includes that move. Annealing, which wasn't done, would let an ionised one find lower sites and the glass close up further about it, and so raise its levels. A formation energy has the Fermi level at the conduction edge, counts O from ½O₂ and H from ½H₂ at rest, and has Kumagai and Oba's correction for a charge's images. A level (q/q′) is the Fermi level at which those charges tie. Levels are counted from the same method's conduction edge in the perfect cell, with its atoms at rest, so a negative one is in the gap and a positive one in the band. A hop moves an O or H by over 1.5 Å to another site, or changes what an H is bonded to. It keeps any trapped electrons at every minimum and saddle on its way, and in r²SCAN has a barrier back of at least 0.15 eV. Its barrier is r²SCAN's highest saddle over the start, with no zero-point energy or correction for images. Where it has several, those within 0.1 eV of that one were tested too, and some lower ones, as where its prefactor is large. Its rate adds the waiting time over any of them that lengthens the wait by a quarter or more in some method. An untested one may still be the slowest. A rate is along that one way, and counts no time in any minimum but the start. A hop's end may fall further. A single hop may be undone, so these aren't the activation energies of diffusion. Rates are from harmonic transition-state theory with quantum modes and no thermal expansion, times Skodje and Truhlar's tunnelling factor for a parabolic barrier. A prefactor is one saddle's rate divided by exp(−barrier/kT), so it includes the zero-point energy, which the barrier leaves out. Every method's rate has r²SCAN's prefactor, in which any other mode within 15 cm⁻¹ of zero counts as 15. A site that has no such form, as one that traps nothing, has no value. A hop is a site's lowest of its sort in r²SCAN, even where the defect would sooner ionise. A site has no value where none of that sort was converged, and may have none where its search suggests a lower one, so those that have one needn't be typical. Nor has it one in a method in which the hop is shallow, with a filled level at its start or a counted saddle over the conduction edge or within 0.3 eV of it. Two sites of a cell that give the same values, as where they lead to one form, count once. Each quantity is over the sites that have it in all the methods shown, and a method that lacks over a fifth of its sites isn't shown. Sites are grouped by the metals about the vacant site, the hydroxyl's O or the hydride, and for a level about the O that was taken out.", "film's_making": "The film is modelled by 8 cubic, periodic and stoichiometric cells of 168 atoms, with no surface and no hydrogen of their own. A learned potential cooled each from a melt, at 10 K/ps from 1,900 to 700 K, in a swollen box that it then released, which left it less dense, with wider voids. r²SCAN relaxed the cells to zero pressure, though a cube keeps a shear stress of about 1 GPa, and aged them: it put a vacancy (neutral, and +2) or a proton at each O, or a hydride beside each metal atom, relaxed, undid that and relaxed again, and kept any form that was over 0.04 eV lower with no O–O or metal–metal bond. A wider search can still find lower ones. A sputtered or ALD film isn't made so, and its structure may differ.", "known_errors": {"levels": "At 34 sites r²SCAN's search was repeated with twice the effort and another seed. Of their 60 forms, 49 kept their energy within 0.05 eV. Seven came out lower, by up to 0.4 eV (about 30% of r²SCAN's gap), and four higher, by up to 0.75. Forms in five compositions were relaxed again in cells eight times as large, in r²SCAN at the lower cutoff and with no new search. Some bare vacancies then gave their electrons to the band, and fell by 0.4 to 1.5 eV (30% of r²SCAN's gap or more), so the small cell can hold forms that a film wouldn't. They were all three neutral ones whose filled level lay within 0.3 eV of the conduction edge, three of 13 from there to 0.7, and seven of nine at +1 within 0.6, but none of 13 deeper forms. With electrons kept at the defect, 39 levels moved by 0.05 eV (root mean square; 4% of that gap), and 81 formation energies by 0.06, but 20 others, in which more than five atoms move over 0.5 Å, by 0.18 (15%). At the same structures, 16 r²SCAN levels differed in VASP by 0.04 eV, and 40 formation energies by 0.07 (root mean squares; 3 and 5% of the gap). From each method's conduction edge, 29 levels lay on average 0.57 eV higher in r²SCAN than in the RPA with G₀W₀'s edge, and 0.40 higher in HSE06 (19 and 14% of G₀W₀'s gap). DD-PBE0's and HISS's differed from the RPA's by 2 and 5% of it (root mean squares), though their gaps are 17% wider. Where the ionised vacancy barely stays at its site, how far it settles depends on the search. ", "hops": "At 34 sites r²SCAN's search was repeated with twice the effort and another seed. Of their 50 lowest barriers, 37 stayed within 0.05 eV. The rest moved by a median of 24%, and three several-fold, mostly as the defect began in another form. At the full cutoff and with opposite finite differences, 12 hops' r²SCAN prefactors moved by 0.08 of a decade (root mean square; 20%), but the harmonic approximation itself wasn't tested. Converged again in cells eight times as large, in r²SCAN at the lower cutoff, 61 barriers moved by 0.10 eV (root mean square; 12% of their mean), and most where the defect rearranges the film widely. Nine more had saddles whose filled level lay over r²SCAN's conduction edge or within 0.3 eV of it, and at least four of those ionised. Even with their electrons kept at the defect, the nine fell by 25% on average (17% in HSE06 at those structures), and two by over 75%. At the same structures, 31 r²SCAN barriers differed in VASP by 0.05 eV (root mean square; 6%). Against the RPA at the same structures, 36 barriers of defects with H were on average 12% lower in r²SCAN, and 7 to 8% in HSE06 and DD-PBE0, while HISS's scattered by 12%. For 24 of bare vacancies, the root mean square difference was 5% in HSE06 and DD-PBE0, 10% in r²SCAN and 14% in HISS. "}, "lab_check": {"levels": "We found no measured thermodynamic level or formation energy of this defect in an amorphous film, so those and their trends with composition are unchecked. In crystalline ZnO, each method makes the vacancy deep, with no stable +1 charge, as is observed. Its filled level's depth there was 32% (1.0 eV) less than its absorption peak's energy in HSE06, which misses our bar of 0.8 eV, and 9 to 11% less in DD-PBE0 and HISS. With no bar set, 53 neutral vacancies' filled levels in amorphous InGaZnO₄ were compared with the mean optical depths of states in two sorts of transistor, which were put down to vacancies only by comparison with DFT. On average HSE06's were 17 and 31% too shallow, DD-PBE0's 36 and 13% too deep, and HISS's within 15%. HSE06's gap of amorphous InGaZnO₄ is 21% under measured ones, and DD-PBE0's and HISS's are 8 to 9% over.", "hops": "We found no measured barrier or rate that is known to be this defect's, so these values are unchecked. Models of films' anneals and transistors' drift that were built on like calculations have missed their tests against measurements."}, "density_g/cm³": 5.24, "sites": "32 in 8 cells, each chosen at random, apart from its cell's others", "of_which_are_in_a_lower_form_of_their_cell,_to_which_the_defect_led,_and_needn't_be_typical": 2, "mean_gap_eV": {"HISS": 3.4}, "the level (+2/0) from the conduction edge, in eV": {"sites": 29, "mean": {"HISS": -0.46}, "least": {"HISS": -1.45}, "most": {"HISS": 0.5}}, "the level (+2/0) from the conduction edge once each charge has made the most downhill of its lowest few hops, if any, in eV": {"sites": 28, "mean": {"HISS": -0.32}, "standard_deviation": {"HISS": 0.27}, "least": {"HISS": -0.93}, "most": {"HISS": 0.18}}, "the level (+2/0) from the conduction edge with both charges at the chosen site, before any settling elsewhere, in eV": {"sites": 29, "mean": {"HISS": -0.58}, "standard_deviation": {"HISS": 0.39}, "least": {"HISS": -1.45}, "most": {"HISS": 0.06}}, "the trapped electrons' Kohn–Sham level, where it's the highest filled one, at charge 0, from the conduction edge, in eV": {"sites": 27, "mean": {"HISS": -2.25}, "standard_deviation": {"HISS": 0.29}, "least": {"HISS": -2.69}, "most": {"HISS": -1.59}, "note": "It leaves out any site whose level is buried in the valence band in one of these methods, and so may be too shallow."}, "the barrier of the lowest hop found at charge +2 (the vacancy moves), in eV": {"sites": 29, "mean": {"HISS": 0.81}, "standard_deviation": {"HISS": 0.36}, "least": {"HISS": 0.17}, "most": {"HISS": 1.44}}, "log10 of the rate per second of the lowest hop found at charge +2 (the vacancy moves), at 100 °C": {"sites": 29, "mean": {"HISS": 2.2}, "standard_deviation": {"HISS": 4.6}}, "log10 of the rate per second of the lowest hop found at charge +2 (the vacancy moves), at 250 °C": {"sites": 29, "mean": {"HISS": 5.3}, "standard_deviation": {"HISS": 3.3}}, "log10 of the rate per second of the lowest hop found at charge +2 (the vacancy moves), at 400 °C": {"sites": 29, "mean": {"HISS": 7.0}, "standard_deviation": {"HISS": 2.6}}, "the barrier of the lowest hop found at charge 0 (the vacancy moves), in eV": {"sites": 24, "mean": {"HISS": 1.79}, "standard_deviation": {"HISS": 0.73}, "least": {"HISS": 0.5}, "most": {"HISS": 3.28}, "note": "In r²SCAN the defect would probably ionise first at 18 of them, and the hop is shallow at 16 of them, where a larger cell would probably lower its barrier."}, "log10 of the rate per second of the lowest hop found at charge 0 (the vacancy moves), at 100 °C": {"sites": 24, "mean": {"HISS": -10.4}, "standard_deviation": {"HISS": 9.1}}, "log10 of the rate per second of the lowest hop found at charge 0 (the vacancy moves), at 250 °C": {"sites": 24, "mean": {"HISS": -3.5}, "standard_deviation": {"HISS": 6.4}}, "log10 of the rate per second of the lowest hop found at charge 0 (the vacancy moves), at 400 °C": {"sites": 24, "mean": {"HISS": 0.4}, "standard_deviation": {"HISS": 4.9}}}